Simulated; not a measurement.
{"formula": "Sc2V4Si3C3", "space_group": "C2/c", "property": "orbital make-up of the electronic states", "method": {"name": "r²SCAN, with Löwdin's projections of the states", "program": "our DFT code", "known_error": "In our tests on 61 crystals, our DFT code and VASP agreed within 0.05 eV on a centre and 1 point on a share nine times in ten, but another choice of orbitals often changes a share by 10 to 60% of itself, and typically moves a centre by 0.1 eV, or by 0.3 for an early metal's d and 0.7 for a metal's p."}, "notes": ["Our DFT code projects the states on free atoms' orbitals, made orthogonal by Löwdin's method, and our own script averages over energy, so counts and shares are approximate.", "A shell's centre is the mean energy of the middle 80% of its filled states, over all its element's atoms, and its marks are the means around their 10% and 90% points. Its count includes its share of the bonds, so a formally empty shell has one too.", "Energies are from the Fermi level, and states are counted down to −17 eV. A shell may have gaps between its marks, so its centre is a mean and needn't be a level. Weight in a distant band can pull a mark far out, and the centre too.", "Densities of states are of both spins, and are converged to about 5%, except beside narrow peaks and in dips. Those at the Fermi level are averaged over about 0.1 eV, so beside a steep edge they take in its tail.", "The rest of the states lies in shells that aren't named, such as most elements' outer s, or in no orbital, as between the atoms. Most metals' empty p shells aren't projected on, so their neighbours' counts and shares take in part of that weight.", "The d shell of Sc is wide enough to take in part of the neighbours' states, so its weight in the filled states and at the Fermi level can be too high."], "values": {"filled_shells": {"Sc 3d": {"electrons_per_atom": 1.9, "centre_eV": -2.75, "lower_mark_eV": null, "upper_mark_eV": -0.4}, "V 3d": {"electrons_per_atom": 3.9, "centre_eV": -2.7, "lower_mark_eV": -6.6, "upper_mark_eV": -0.4}, "Si 3p": {"electrons_per_atom": 3.0, "centre_eV": null, "lower_mark_eV": null, "upper_mark_eV": -1.7}, "C 2p": {"electrons_per_atom": 3.3, "centre_eV": -4.01, "lower_mark_eV": -5.5, "upper_mark_eV": -2.5}}, "states_at_the_fermi_level_per_eV_per_atom": 0.63, "mean_states_per_eV_per_atom_in_ranges_from_the_fermi_level": {"−1.5 to 0 eV": 0.43, "−0.3 to 0 eV": 0.58, "0 to 0.3 eV": 0.65, "0 to 1.5 eV": 0.58}, "shares_at_the_fermi_level_percent": {"V 3d": 69, "Sc 3d": 13, "Si 3p": 6, "C 2p": 3, "the rest": 9}, "states_at_the_fermi_level_per_eV_per_atom_of_its_element": {"Sc 3d": 0.48, "V 3d": 1.3, "Si 3p": 0.14, "C 2p": 0.079}}, "structure": {"cell": {"a": 8.998, "b": 5.182, "c": 13.071, "beta": 104.02}, "sites": [["Sc", "8f", 0.0395, 0.0802, 0.8856], ["V", "8f", 0.112, 0.4061, 0.0813], ["V", "8f", 0.2263, 0.422, 0.4186], ["Si", "4e", 0, 0.4303, 0.25], ["Si", "8f", 0.2418, 0.1544, 0.2516], ["C", "4c", 0.25, 0.25, 0], ["C", "8f", 0.0864, 0.2592, 0.4999]], "relaxed_in": "r²SCAN", "starting_structure": "a calculated one from the Open Quantum Materials Database"}, "ground_state": {"method": "r²SCAN", "program": "our DFT code", "energy_above_hull_meV_per_atom": 30, "magnetic_order": "none"}, "notes_on_the_results": {"notes": ["Part of Si 3p lies far down, among the s bands, which pull its lower mark down to −9.1 eV, and can pull its centre too, which comes out at −4.29 eV, so neither is given as a value.", "Part of Sc 3d lies far down, among the s bands, which pull its lower mark down to −8.3 eV, so that isn't given as a value.", "Within 1.5 eV of the Fermi level the density of states, per eV and atom and averaged over about 0.1 eV, is highest (0.70) at the upper end of that range. Within 1.5 eV of the Fermi level it is lowest (0.19) at the lower end of that range."]}, "run_times": {"this_property": ["Our DFT code, r²SCAN single point with density of states (24 atoms, 8×8×8 k-mesh, 15×15×15 k-mesh for the density of states): 9.8 min on 16 vCPUs (Intel Xeon)."]}}